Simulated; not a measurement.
{"formula": "HfNb3Mo2", "space_group": "P4/mmm", "property": "Bader charges", "method": {"name": "r²SCAN, with Bader's analysis of the density", "program": "our DFT code", "known_error": "In our tests on over 100 crystals, our DFT code's and VASP's mean charges of an element differed by 0.01 e in the median, and by about 0.3 e at most, in perchlorates, where our DFT code's match a calculation with all the electrons."}, "notes": ["Sites are numbered by element in the order of the structure's list, and are given only where an element's atoms differ by 0.05 e or more.", "A Bader charge is not an oxidation state: in a salt it's usually smaller, and in an alloy it also counts how the atoms share the space.", "Our own script averages the atoms' charges, and gives any maximum of the density on a bond between two like atoms of a non-metal or metalloid to those atoms.", "Electrons between the atoms, as in an electride, count as an atom's unless the density has a maximum there.", "The values leave out spin–orbit coupling."], "structure": {"cell": {"a": 3.248, "c": 10.091}, "sites": [["Hf", "1a", 0, 0, 0], ["Nb", "1d", 0.5, 0.5, 0.5], ["Nb", "2h", 0.5, 0.5, 0.1898], ["Mo", "2g", 0, 0, 0.338]], "relaxed_in": "r²SCAN", "starting_structure": "a calculated one from the Alexandria database"}, "values": {"mean_charges_e": {"Hf": 0.61, "Nb": 0.22, "Mo": -0.63}, "charges_of_unlike_sites_e": {"Nb1": 0.59, "Nb2": 0.03}, "mean_basin_volumes_Å3": {"Hf": 17.7, "Nb": 17.2, "Mo": 18.6}}, "ground_state": {"method": "r²SCAN", "program": "our DFT code", "energy_above_hull_meV_per_atom": 42, "magnetic_order": "none"}, "run_times": {"this_property": ["Our DFT code, r²SCAN single point with Bader charges (6 atoms, 864 k-points): 26 s on 4 vCPUs (AMD EPYC)."]}}